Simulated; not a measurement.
{"formula": "Ga2SbAs", "space_group": "I-42d", "property": "point defect", "of": {"defect": "C on As's site"}, "method": {"name": "HSE06 supercell at one k-point, with the atoms held where r²SCAN+rVV10 left them after a search in PBEsol, and corrected for its size", "program": "VASP 6.6.1, with our DFT code for the band gap and the permittivities, and pydefect 0.10.1 for the correction", "known_error": "Only two deep acceptors' levels were checked, which were 0.06 and 0.13 eV deeper than measured."}, "notes": ["Charges from +1 to −1 were calculated, in a supercell of 48 atoms whose images lie 11.0 Å apart. There, at one mean-value k-point, away from Γ, VASP relaxed eight defect structures with PBEsol, and then, with r²SCAN+rVV10, the best at each charge that the defect held. A relaxation stops, often at its first step in the second functional, once it is predicted to gain under 4 meV more in the first or 8 meV in the second, and that gain is counted. One that runs out of steps may have up to 50 meV left. The size correction (after Kumagai and Oba) uses a static permittivity of 15.0 to 15.2 by axis.", "Only the nearest neighbours are listed, so longer bonds may be left out.", "A shallow level's depth isn't the hybrid's own, since the model takes its mass and permittivity from the study in r²SCAN.", "The remaining notes are on the crystal's structure and ground state.", "Without spin–orbit coupling, a narrow gap in r²SCAN+rVV10 of a compound of Sb, Te, Hg or Tl can be too wide as well as too narrow.", "With spin–orbit coupling a gap in r²SCAN+rVV10 is usually too narrow, so it needn't be nearer the real one than the gap without."], "caution": "Some of these results are doubtful; see the notes after them.", "structure": {"cell": {"a": 5.88, "c": 11.717}, "sites": [["Ga", "8d", 0.2749, 0.25, 0.125], ["Sb", "4a", 0, 0, 0], ["As", "4b", 0, 0, 0.5]], "relaxed_in": "r²SCAN+rVV10", "starting_structure": "a calculated one from the Alexandria database"}, "values": {"host_band_gap_eV": 1.07, "stable_charges": [0, -1], "transition_levels": [{"charges": "0/-1", "above_valence_band_eV": 0.01, "below_conduction_band_eV": 1.05, "kind": "shallow acceptor"}]}, "ground_state": {"method": "r²SCAN+rVV10", "program": "our DFT code", "energy_above_hull_meV_per_atom": 17, "magnetic_order": "none"}, "notes_on_the_results": {"notes": ["VASP then ran HSE06 on two of the defect's structures and on the perfect cell, with the atoms held. Those are the states that were stable in r²SCAN or might become so, and the hybrid hasn't tested any other charge. The valence-band top is the perfect cell's highest level, moved by r²SCAN's step from its k-point to the true top, and the gap of 1.1 eV is HSE06's by our DFT code. These values leave out spin–orbit coupling, which narrows the ground state's gap by 0.15 eV.", "As the Fermi level rises through the gap, the defect's charge goes from 0 to −1. (0/−1) is shallow: no deeper state of its hole was found, and a hydrogen-like model with a calculated band mass of 0.25 free-electron masses binds it by roughly 0.015 eV. No positive state was found to be stable in the gap.", "Counting from the valence-band top, the study from r²SCAN+rVV10's energies, in the same gap, has (0/−1) shallow, about 0.015 eV from the valence-band top by a hydrogen-like model.", "At a charge of −1, it has 4 Ga at 2.05 Å, where As had 4 Ga at 2.46 Å.", "In HSE06 some of the charge is in a band at a charge of 0, so that state is left out.", "These further numbers aren't settled. A state at a charge of 0 isn't counted, since some of the charge is in a band. If it is counted, then by HSE06's own states, at 0 and −1, (0/−1) lies 0.04 eV above the valence-band top. The energy of so spread a hole depends on the cell. At its one k-point, the perfect crystal's highest filled level lies 0.23 eV below the valence-band top, and the hole gains up to 0.11 eV by exchange with itself."]}, "run_times": {"this_property": ["Our DFT code, r²SCAN single point, 2 runs (8 atoms): 12 s (200 k-points) and 13 s (75 k-points) on 4 vCPUs.", "Our DFT code, r²SCAN single point with band energies, 3 runs (8 atoms): from 8 s (5×5×5 k-mesh, bands at 4 k-points) to 15 s (147 k-points, bands at 3 k-points) on 4 vCPUs (Intel Xeon), summing to 37 s.", "Our DFT code, HSE06 single point with band energies (8 atoms, 75 k-points, bands at 2 k-points): 61 s on 16 vCPUs (AMD EPYC).", "Our DFT code, r²SCAN DFPT Γ-point phonons, permittivity and Born charges with their ground state (8 atoms, 200 k-points, further k-points of its own for the field's response): 78 s on 16 vCPUs (AMD EPYC).", "pydefect, finite-size charge corrections, 8 runs: 2 to 3 s each on 4 vCPUs, summing to 19 s.", "Its runs, timed or not, include those on the perfect crystal, and the semilocal search for the defect's structures."]}}